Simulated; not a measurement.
{"formula": "Tl2YBiS4", "space_group": "P2/m", "property": "orbital make-up of the electronic states", "method": {"name": "r²SCAN+rVV10, with Löwdin's projections of the states", "program": "our DFT code", "known_error": "In our tests on 61 crystals, our DFT code and VASP agreed within 0.05 eV on a centre and 1 point on a share nine times in ten, but another choice of orbitals often changes a share by 10 to 60% of itself, and typically moves a centre by 0.1 eV, or by 0.3 for an early metal's d and 0.7 for a metal's p."}, "notes": ["Our DFT code projects the states on free atoms' orbitals, made orthogonal by Löwdin's method, and our own script averages over energy, so counts and shares are approximate.", "A shell's centre is the mean energy of the middle 80% of its filled states, over all its element's atoms, and its marks are the means around their 10% and 90% points. Its count includes its share of the bonds, so a formally empty shell has one too.", "Energies are from the valence-band top, and states are counted down to −17 eV. A shell may have gaps between its marks, so its centre is a mean and needn't be a level. Weight in a distant band can pull a mark far out, and the centre too.", "The shares of the highest filled and the lowest empty state are means over any states that are degenerate with them. Those within 0.3 eV can differ, since a flatter band nearby can outweigh that state.", "The rest of the states lies in shells that aren't named, such as most elements' outer s, or in no orbital, as between the atoms. Most metals' empty p shells aren't projected on, so their neighbours' counts and shares take in part of that weight.", "The d shell of Y is wide enough to take in part of the neighbours' states, so its weight in the filled states can be too high.", "These states are calculated without spin–orbit coupling, which would split Bi 6p and Tl 6p, and could mix or swap the make-up of the band edges.", "The remaining notes are on the crystal's structure and ground state.", "The ground state's two gaps alone don't show whether spin–orbit coupling has inverted the bands.", "Without spin–orbit coupling, the gap in r²SCAN+rVV10 of a compound of Pb, Bi or Po can be far wider than the real one, as it is in PbTe and Bi₂Te₃.", "With spin–orbit coupling a gap in r²SCAN+rVV10 is usually too narrow, unless the bands are inverted, so it needn't be nearer the real one than the gap without."], "values": {"filled_shells": {"Tl 6s": {"electrons_per_atom": 1.9, "centre_eV": -4.52, "lower_mark_eV": -6.0, "upper_mark_eV": -1.1}, "Tl 6p": {"electrons_per_atom": 0.9, "centre_eV": null, "lower_mark_eV": null, "upper_mark_eV": -1.7}, "Y 4d": {"electrons_per_atom": 1.7, "centre_eV": null, "lower_mark_eV": null, "upper_mark_eV": -1.2}, "Bi 6s": {"electrons_per_atom": 2.0, "centre_eV": -10.15, "lower_mark_eV": -13.8, "upper_mark_eV": -2.6}, "Bi 6p": {"electrons_per_atom": 2.1, "centre_eV": null, "lower_mark_eV": null, "upper_mark_eV": -2.5}, "S 3p": {"electrons_per_atom": 4.7, "centre_eV": -2.5, "lower_mark_eV": -4.7, "upper_mark_eV": -1.1}}, "shares_within_0.3_eV_of_the_valence_band_top_percent": {"S 3p": 72, "Tl 6s": 20, "Y 4d": 2, "Bi 6p": 1, "Tl 6p": 1, "Bi 6s": 1, "the rest": 3}, "shares_within_0.3_eV_of_the_conduction_band_bottom_percent": {"Tl 6p": 52, "Bi 6p": 22, "S 3p": 7, "Tl 6s": 1, "Y 4d": 1, "the rest": 18}, "shares_of_the_highest_filled_state_percent": {"S 3p": 76, "Tl 6s": 20, "Bi 6p": 1, "the rest": 2}, "shares_of_the_lowest_empty_state_percent": {"Tl 6p": 55, "Bi 6p": 22, "S 3p": 5, "the rest": 18}}, "structure": {"cell": {"a": 7.036, "b": 4.038, "c": 7.758, "beta": 107.4}, "sites": [["Tl", "1a", 0, 0, 0], ["Tl", "1e", 0.5, 0.5, 0], ["Y", "1f", 0, 0.5, 0.5], ["Bi", "1g", 0.5, 0, 0.5], ["S", "2m", 0.2275, 0, 0.7028], ["S", "2n", 0.2565, 0.5, 0.2921]], "relaxed_in": "r²SCAN+rVV10", "starting_structure": "a calculated one from the Alexandria database"}, "ground_state": {"method": "r²SCAN+rVV10", "program": "our DFT code", "energy_above_hull_meV_per_atom": 0, "magnetic_order": "none"}, "notes_on_the_results": {"notes": ["Part of Tl 6p lies far down, among the s bands, which pull its lower mark down to −12.8 eV, and can pull its centre too, which comes out at −4.98 eV, so neither is given as a value.", "Part of Y 4d lies far down, among the s bands, which pull its lower mark down to −12.4 eV, and can pull its centre too, which comes out at −3.88 eV, so neither is given as a value.", "Part of Bi 6p lies far down, among the s bands, which pull its lower mark down to −12.2 eV, and can pull its centre too, which comes out at −4.65 eV, so neither is given as a value."]}, "run_times": {"this_property": ["Our DFT code, r²SCAN+rVV10 single point with density of states (8 atoms, 96 k-points, 1,008-point k-mesh for the density of states): 19 s on 16 vCPUs (AMD EPYC)."]}}